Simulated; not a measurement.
{"series": "Ions by the loss of X from Ga(OMe)X, in the gas", "what_changes": "the ligand X", "about": "These values are gathered from the members' own records, and the series may have further members that aren't given here. A pair of members is compared in the methods that have both. The methods disagree on it if two put it in opposite orders, each by more than any stated margin, and it's otherwise too close to tell if one is within that margin. Signs are counted likewise. A percentage is null where the mean size is within the margin. Agreement between methods doesn't show that they're right.", "quantities": [{"quantity": "the threshold at 0 K of dissociative attachment, with the electron on what is lost, in eV", "methods_and_checks": ["A threshold is the least energy that an electron has to bring for the parts at rest, with no barrier or resonance calculated, and a negative one means that the step gives out energy. Single points in PySCF, in a triple-zeta basis with diffuse functions (quadruple zeta for CCSD(T)), on ωB97X-D3(BJ) structures, with a shared spin–orbit shift and, unless the value is vertical, zero-point energy. A member may never have been made. Each ion has the lowest form that any start reached. Other isomers weren't searched for, and may lie lower. Thresholds of attachment aren't checked against measurements."], "members": [{"member": "e⁻ + GaH(OMe) → Ga(OMe) + H⁻ (X = H)", "ωB97M-V": 0.22, "PBE0-D3(BJ)": 0.46, "r²SCAN-D4": 0.51, "B2GP-PLYP-D3(BJ)": 0.47, "CCSD(T)": 0.29}, {"member": "e⁻ + GaMe(OMe) → Ga(OMe) + CH3⁻ (X = Me)", "ωB97M-V": 0.8, "PBE0-D3(BJ)": 1.01, "r²SCAN-D4": 1.03, "B2GP-PLYP-D3(BJ)": 0.91, "CCSD(T)": 0.81}, {"member": "e⁻ + GaCl(OMe) → Ga(OMe) + Cl⁻ (X = Cl)", "ωB97M-V": -1.51, "PBE0-D3(BJ)": -1.3, "r²SCAN-D4": -1.22, "B2GP-PLYP-D3(BJ)": -1.39, "CCSD(T)": -1.45}, {"member": "e⁻ + Ga(OMe)2 → Ga(OMe) + OCH3⁻ (X = OMe, methoxo)", "ωB97M-V": -0.07, "PBE0-D3(BJ)": 0.07, "r²SCAN-D4": 0.17, "B2GP-PLYP-D3(BJ)": 0.07, "CCSD(T)": 0.01}], "agreement": {"margin": 0.05, "all methods": {"on_each_member's_sign": {"agree": 3, "disagree": 1}, "on_each_pair's_order": {"agree": 6, "disagree": 0}}, "PBE0-D3(BJ) against ωB97M-V": {"on_each_member's_sign": {"agree": 3, "disagree": 1}, "on_each_pair's_order": {"agree": 6, "disagree": 0}, "mean_difference": 0.2, "mean_absolute_difference_as_percent_of_the_mean_size": 30.8, "mean_absolute_difference_in_changes_between_members_as_percent_of_their_mean_size": 4.2}, "r²SCAN-D4 against ωB97M-V": {"on_each_member's_sign": {"agree": 3, "disagree": 1}, "on_each_pair's_order": {"agree": 6, "disagree": 0}, "mean_difference": 0.263, "mean_absolute_difference_as_percent_of_the_mean_size": 40.4, "mean_absolute_difference_in_changes_between_members_as_percent_of_their_mean_size": 3.2}, "B2GP-PLYP-D3(BJ) against ωB97M-V": {"on_each_member's_sign": {"agree": 3, "disagree": 1}, "on_each_pair's_order": {"agree": 6, "disagree": 0}, "mean_difference": 0.155, "mean_absolute_difference_as_percent_of_the_mean_size": 23.8, "mean_absolute_difference_in_changes_between_members_as_percent_of_their_mean_size": 6.1}, "CCSD(T) against ωB97M-V": {"on_each_member's_sign": {"agree": 3, "disagree": 0, "too_close_to_tell": 1}, "on_each_pair's_order": {"agree": 6, "disagree": 0}, "mean_difference": 0.055, "mean_absolute_difference_as_percent_of_the_mean_size": 8.5, "mean_absolute_difference_in_changes_between_members_as_percent_of_their_mean_size": 3.0}}}, {"quantity": "the threshold at 0 K of dissociative ionisation, in eV", "methods_and_checks": ["A threshold is the least energy that an electron has to bring for the parts at rest, with no barrier or resonance calculated, and a negative one means that the step gives out energy. Single points in PySCF, in a triple-zeta basis with diffuse functions (quadruple zeta for CCSD(T)), on ωB97X-D3(BJ) structures, with a shared spin–orbit shift and, unless the value is vertical, zero-point energy. A member may never have been made. Each ion has the lowest form that any start reached. Other isomers weren't searched for, and may lie lower. The check that follows covers only the members that are marked as within it. On 16 measured thresholds of dissociative ionisation (of halomethanes, three hydrides and three carbonyls), ωB97M-V is off by a mean of 0.25 eV (2.1%), which passes the limit of 3% that was set beforehand, as do its trends."], "members": [{"member": "e⁻ + GaH(OMe) → Ga(OMe)⁺ + H + 2 e⁻ (X = H)", "ωB97M-V": 9.9, "PBE0-D3(BJ)": 9.89, "r²SCAN-D4": 10.14, "B2GP-PLYP-D3(BJ)": 10.05, "CCSD(T)": 10.15}, {"member": "e⁻ + GaMe(OMe) → Ga(OMe)⁺ + CH3 + 2 e⁻ (X = Me)", "ωB97M-V": 9.76, "PBE0-D3(BJ)": 9.79, "r²SCAN-D4": 9.86, "B2GP-PLYP-D3(BJ)": 9.93, "CCSD(T)": 9.99}, {"member": "e⁻ + GaCl(OMe) → Ga(OMe)⁺ + Cl + 2 e⁻ (X = Cl)", "ωB97M-V": 10.99, "PBE0-D3(BJ)": 11.07, "r²SCAN-D4": 11.31, "B2GP-PLYP-D3(BJ)": 11.18, "CCSD(T)": 11.2}, {"member": "e⁻ + Ga(OMe)2 → Ga(OMe)⁺ + OCH3 + 2 e⁻ (X = OMe, methoxo)", "note": "ωB97M-V is 0.39 eV from CCSD(T) for this value, so the main value is unsure.", "ωB97M-V": 10.3, "PBE0-D3(BJ)": 10.29, "r²SCAN-D4": 10.51, "B2GP-PLYP-D3(BJ)": 10.64, "CCSD(T)": 10.69}], "agreement": {"margin": 0.05, "all methods": {"on_each_member's_sign": {"agree": 4, "disagree": 0}, "on_each_pair's_order": {"agree": 6, "disagree": 0}}, "PBE0-D3(BJ) against ωB97M-V": {"on_each_member's_sign": {"agree": 4, "disagree": 0}, "on_each_pair's_order": {"agree": 6, "disagree": 0}, "mean_difference": 0.0225, "mean_absolute_difference_as_percent_of_the_mean_size": 0.3, "mean_absolute_difference_in_changes_between_members_as_percent_of_their_mean_size": 7.6}, "r²SCAN-D4 against ωB97M-V": {"on_each_member's_sign": {"agree": 4, "disagree": 0}, "on_each_pair's_order": {"agree": 6, "disagree": 0}, "mean_difference": 0.217, "mean_absolute_difference_as_percent_of_the_mean_size": 2.1, "mean_absolute_difference_in_changes_between_members_as_percent_of_their_mean_size": 16.9}, "B2GP-PLYP-D3(BJ) against ωB97M-V": {"on_each_member's_sign": {"agree": 4, "disagree": 0}, "on_each_pair's_order": {"agree": 6, "disagree": 0}, "mean_difference": 0.212, "mean_absolute_difference_as_percent_of_the_mean_size": 2.1, "mean_absolute_difference_in_changes_between_members_as_percent_of_their_mean_size": 14.4}, "CCSD(T) against ωB97M-V": {"on_each_member's_sign": {"agree": 4, "disagree": 0}, "on_each_pair's_order": {"agree": 6, "disagree": 0}, "mean_difference": 0.27, "mean_absolute_difference_as_percent_of_the_mean_size": 2.6, "mean_absolute_difference_in_changes_between_members_as_percent_of_their_mean_size": 13.7}}}]}